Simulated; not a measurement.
{"formula": "Fr4Mn3F10", "space_group": "I4/mmm", "property": "band gap", "method": {"name": "HSE06, without phonons or spin–orbit coupling, but for the values that name the coupling", "program": "dft"}, "notes": ["Whether the gap is direct is judged in the zone of the magnetic cell, which is twice as large as the crystal's primitive cell and folds its bands.", "Excitations within a partly filled d shell can absorb light far below this gap.", "That is with the moments along c, and is only an estimate, since a magnet's band edges may be other states in the two methods.", "The remaining notes are on the crystal's structure and ground state.", "Nearly all the compounds of Fr from which the hull is built are copies of like elements' compounds, so a missing competing phase is likelier than usual.", "r²SCAN+U can choose the wrong magnetic order, or give one to a crystal that really has none."], "values": {"band_gap_eV": 5.15, "gap_type": "indirect", "least_direct_gap_eV": 5.26, "band_gap_with_spin_orbit_eV": 5.16, "sizes_of_the_largest_moments_within_atomic_spheres_μB": {"Mn": 4.33}}, "structure": {"cell": {"a": 4.384, "c": 32.681}, "sites": [["Fr", "4e", 0, 0, 0.2966], ["Fr", "4e", 0, 0, 0.4326], ["Mn", "2a", 0, 0, 0], ["Mn", "4e", 0, 0, 0.1337], ["F", "4c", 0, 0.5, 0], ["F", "4e", 0, 0, 0.0667], ["F", "4e", 0, 0, 0.1974], ["F", "8g", 0, 0.5, 0.1351]], "relaxed_in": "r²SCAN+U (U = 1.7 eV on Mn)", "starting_structure": "a guess, made by putting other elements into another crystal's structure, with its cell estimated from like compounds, by learned potentials and a fit to DFT's volumes"}, "ground_state": {"method": "r²SCAN+U", "program": "dft", "energy_above_hull_meV_per_atom": 10, "band_gap_eV": 4.23, "band_gap_with_spin_orbit_eV": 4.24, "magnetic_order": "antiferromagnetic"}, "notes_on_the_results": {"notes": ["The gap with spin–orbit coupling is HSE06's, plus the 0.01 eV that the coupling adds to the gap in r²SCAN+U on this structure."], "on_the_method": {"known_error": "We have no test on such salts of divalent manganese, and in our tests on ten ionic halides without moments, to which it gave 4 to 6 eV, HSE06 was 1.1 to 2.6 eV narrower than the measured band gap."}}, "run_times": {"this_property": ["HSE06 single point with band energies (34 atoms, 9 k-points, bands at 3 k-points, spin-polarised): 49 s on 32 vCPUs (Intel Xeon)."]}}